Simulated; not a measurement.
{"formula": "CsF2", "space_group": "I4/mmm", "property": "relaxed structure and formation energy", "method": {"name": "r²SCAN", "program": "dft", "known_error": "On oxides and halides in our tests, it missed measured formation enthalpies by 0.07 eV per atom and volumes by 1% on average. Its competing phases and elements may have used any of our builds. Put on one zero, their energies agreed within 0.13 meV per atom in nine of ten, but about one magnetic run in fifty ended in another state."}, "notes": ["A learned potential took the relaxation's first steps, and DFT finished it. No distortion of lower symmetry was looked for, except any that an order of spins or orbitals brings, so the crystal may be unstable against one.", "The hull is built from a list of measured and predicted phases of these elements, in the same method. Most of those were relaxed by a learned potential and then loosely by DFT, which in a few left the potential's cell as it was.", "The formation energy is relative to bcc Cs and F₂ molecules.", "Its gap is called direct or indirect in the zone of the magnetic cell, which is twice as large as the crystal's primitive cell and folds its bands.", "Where the moments lie on non-metals, the gap in r²SCAN can be far narrower than a hybrid functional's.", "r²SCAN can choose the wrong magnetic order, or give one to a crystal that really has none."], "structure": {"cell": {"a": 4.18, "c": 7.905}, "sites": [["Cs", "2a", 0, 0, 0], ["F", "4e", 0, 0, 0.3762]], "relaxed_in": "r²SCAN", "before_relaxation": {"source": "a calculated one from the Alexandria database", "space_group": "I4/mmm", "cell": {"a": 4.252, "c": 8.032}, "sites": [["Cs", "2a", 0, 0, 0], ["F", "4e", 0, 0, 0.3757]]}}, "values": {"formation_energy_eV_per_atom": -2.05, "energy_above_hull_meV_per_atom": 0, "cohesive_energy_eV_per_atom": 2.86, "band_gap_eV": 2.5, "gap_is_direct": true, "least_direct_gap_eV": 2.5, "density_g_per_cm3": 4.11, "volume_Å3_per_atom": 23.02, "magnetic_order": "antiferromagnetic", "kind_of_order_is_decided_in_this_method": true, "net_moment_μB_per_formula_unit": 0.0, "dimensions_of_bonding": 3, "is_polar": false, "nearest_neighbours_Å": {"F–F": 1.96, "Cs–F": 2.97}, "neighbours": {"Cs": "10 F (2 at 2.97 and 8 at 3.11 Å)", "F": "1 F at 1.96 Å and 5 Cs (1 at 2.97 and 4 at 3.11 Å)"}, "lowest_mixture_of_other_formulas": [{"formula": "CsF3", "space_group": "R-3m", "share_of_atoms": 0.667, "formation_energy_eV_per_atom": -1.58, "structure_is_from": "our own calculations"}, {"formula": "CsF", "space_group": "Fm-3m", "share_of_atoms": 0.333, "formation_energy_eV_per_atom": -2.856, "structure_is_from": "the Materials Project"}], "energy_above_that_mixture_meV_per_atom": -44}, "notes_on_the_results": {"notes": ["Another structure of this formula, one built by analogy in space group P4_2/mnm, lies 69 meV per atom above the crystal."]}, "run_times": {"relaxation_and_ground_state": ["The learned potential PET-MAD, first guess at the structure, which DFT may not use (3 atoms): 10 s on 4 vCPUs (Intel Xeon).", "r²SCAN single point, 15 runs: from 4 s (3 atoms, 5×5×5 k-mesh, light settings) to 17 s (6 atoms, 300 k-points, spin-polarised) on 4 vCPUs (Intel Xeon), summing to 2.0 min.", "r²SCAN relaxation, 2 runs (3 atoms, 128 k-points, spin-polarised): 6 s (2 steps) and 10 s (6 steps) on 4 vCPUs (Intel Xeon).", "r²SCAN single point (3 atoms, 5×5×5 k-mesh, spin-polarised, light settings): 11 s on 4 vCPUs (Intel Xeon).", "r²SCAN single point with band energies (6 atoms, 300 k-points, bands at 142 k-points, spin-polarised): 12 s on 16 vCPUs (Intel Xeon).", "r²SCAN single point with band energies (6 atoms, 300 k-points, bands at 18 k-points, spin-polarised): 19 s on 4 vCPUs (Intel Xeon).", "Together these used 15 vCPU-minutes."]}}